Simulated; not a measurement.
{"formula": "Al2SbAs", "space_group": "P-4m2", "property": "Raman spectrum", "method": {"name": "harmonic modes at Γ, from force constants by displacements in r²SCAN+rVV10, and Born charges and Raman tensors by perturbation theory in r²SCAN, with Placzek's formula for a powder's areas at 532 nm and 300 K, off resonance", "program": "The DFT code, with our own scripts for the modes, their symmetries and their areas", "known_error": "In our tests on 40 insulators, half of 110 measured Raman lines were met within 1.4%, and nine in ten within 7%; the line of largest area was the one that is measured strongest in 8 of 10 crystals (whose spectra we took from memory), and no efficiency was set against a measured one."}, "notes": ["Strongest means of largest area. Widths aren't calculated, and a narrow line may stand taller.", "Polar modes are given at their transverse frequencies, with only the Raman area that is scattered within about 15 cm⁻¹ of those. Their longitudinal and oblique waves scatter at other frequencies, and are left out of the lines, the total and the shares.", "The values leave out spin–orbit coupling.", "The remaining notes are on the crystal's structure and ground state.", "Without spin–orbit coupling, a narrow gap in r²SCAN+rVV10 of a compound of Sb, Te, Hg or Tl can be too wide as well as too narrow.", "With spin–orbit coupling a gap in r²SCAN+rVV10 is usually too narrow, so it needn't be nearer the real one than the gap without."], "caution": "Some of these results are doubtful; see the notes after them.", "values": {"lines_allowed_by_symmetry": 6, "strongest_line_cm-1": 367, "strongest_line_percent_of_area": 42, "strongest_line_efficiency_1e-9_per_cm_per_sr": 1100, "total_efficiency_1e-9_per_cm_per_sr": 2500, "lines": [{"frequency_cm-1": 84, "symmetry": "E", "area_percent_of_strongest": 7, "kinetic_energy_and_motion": "As 42%, Sb 34%, Al 23%"}, {"frequency_cm-1": 185, "symmetry": "B2", "area_percent_of_strongest": "<1", "kinetic_energy_and_motion": "As 57%, Sb 43%"}, {"frequency_cm-1": 308, "symmetry": "E", "area_percent_of_strongest": 6, "kinetic_energy_and_motion": "Al 77%; stretches Al–As and Al–Sb"}, {"frequency_cm-1": 335, "symmetry": "E", "area_percent_of_strongest": 85, "kinetic_energy_and_motion": "Al 78%; stretches Al–Sb and Al–As"}, {"frequency_cm-1": 337, "symmetry": "B2", "area_percent_of_strongest": 37, "kinetic_energy_and_motion": "Al 78%; stretches Al–Sb and Al–As"}, {"frequency_cm-1": 367, "symmetry": "A1", "area_percent_of_strongest": 100, "kinetic_energy_and_motion": "Al 100%; stretches Al–Sb and Al–As"}], "optical_modes_by_where_symmetry_allows_them": {"Raman": "A1", "Raman and infrared": "2B2 + 3E"}, "mean_electronic_permittivity": 9.36}, "structure": {"cell": {"a": 4.177, "c": 5.92}, "sites": [["Al", "2g", 0, 0.5, 0.2692], ["Sb", "1a", 0, 0, 0], ["As", "1c", 0.5, 0.5, 0.5]], "relaxed_in": "r²SCAN+rVV10", "starting_structure": "an ordered model of a disordered alloy, made by putting other elements into a structure from the Materials Project or the Crystallography Open Database and relaxing it with the learned potential PET-OMat"}, "ground_state": {"method": "r²SCAN+rVV10", "program": "dft", "energy_above_hull_meV_per_atom": 37, "magnetic_order": "none"}, "notes_on_the_results": {"notes": ["The line at 335 cm⁻¹ is 85% as strong as the strongest, so a small error could make them change places.", "With a least direct gap of only 1.03 eV in r²SCAN+rVV10, the Raman strengths are rough, and in our test a gap of 1.2 eV gave ZnO the wrong strongest line. They grow fast as a gap narrows, so any error in the gap shows in them, and a laser of 2.33 eV that is near the real gap, or above it, gives other strengths, by resonance.", "A separate calculation of its harmonic spectrum, by frozen waves, found no imaginary mode at its own wavevectors."]}, "run_times": {"this_property": ["r²SCAN+rVV10 finite-difference Γ-point phonons with their ground state (4 atoms, 216 k-points): 14 s on 16 vCPUs (AMD EPYC).", "r²SCAN DFPT permittivity and Born charges with their ground state (4 atoms, 216 k-points, 1,000-point k-mesh for the density and further k-points of its own for the field's response): 42 s on 4 vCPUs (AMD EPYC).", "r²SCAN DFPT Raman tensors and χ⁽²⁾ with their ground state (4 atoms, 144 k-points, 1,352-point k-mesh for the density and further k-points of its own for the field's response): 85 s on 16 vCPUs (AMD EPYC).", "Together these used 29 vCPU-minutes."]}}